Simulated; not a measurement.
{"formula": "HfO2", "crystal": "monoclinic HfO2", "space_group": "P2_1/c", "property": "how much a point defect lowers the lattice thermal conductivity", "of": {"defect": "a vacancy on O's site", "site": "4e (0.0523, 0.7422, 0.5209)", "charge": 2, "unpaired_electrons": 0, "masses_amu": {"O": 16.0}, "1e20_per_cm3_as_percent_of_the_atoms": 0.11}, "series": ["Defects on O's site in monoclinic HfO2, at a charge of +2, as scatterers of heat", "A vacancy on O's site in monoclinic HfO2, at 4e (0.0523, 0.7422, 0.5209), at each charge, as a scatterer of heat", "A vacancy on O's site in different crystals, at a charge of +2, as a scatterer of heat"], "method": {"programs": "VASP 6.6.1 for the forces, phono3py 4.13 for three-phonon scattering and the Boltzmann equation, FourPhonon 1.3 for four-phonon scattering, and our own scripts for the sum over the three lowest branches, isotope scattering (by Tamura's formula), relaxations, force constants and T-matrix", "steps": ["The defect was relaxed in r²SCAN from only 3 starting structures, which ended within 0.01 eV of each other, and the lowest was kept, so a lower structure may have been missed. Its charge and spin were chosen to give a closed shell, and we haven't checked that this charge is the stable one at any Fermi level.", "It was relaxed in r²SCAN in supercells of 72 and 144 sites, and from r²SCAN's structure in HSE06 and in PBEsol in 72, each at that method's own lattice constants, in a uniform background charge. Its distances and stretching constants are given for the large supercell in r²SCAN, and for the small one in the other two.", "In each of those, force constants were calculated for the first neighbours of the vacant site, and for any far-moved or spin-bearing atoms and their neighbours, by moves of ±0.02 Å, with symmetry used for equivalent atoms. In r²SCAN's small supercell that was done for the nearest 13 atoms, out to about the second neighbours, and every method takes the outer ones' part from there. HSE06 and PBEsol take the change from the small supercell to the large one from r²SCAN. Further out, to about 9 Å, the change in the force constants comes from the defect's strain and the pure crystal's third-order constants.", "Each phonon's rate of scattering is the T-matrix's, which holds to all orders for one defect in an endless crystal (after Mingo and others, 2010). It's averaged over the defect's orientations, multiplied by the concentration, and added to the phonon's other rates. A rate that is given for a frequency is a weighted mean over the phonons within about 12% of it, each scaled to it as the fourth power (or within about 20% and as the square, for the pure crystal's). So near a sharp resonance it can be far from the rate at that very frequency. Mass and bonds interfere, so their separate parts don't add up to the whole. A resonance here is a frequency at which one scattering channel's phase shift rises through an odd multiple of π/2, where that channel scatters as strongly as it can. It may be sharp or very broad, and is counted only if the shift goes on by at least 0.1π before it falls back. The shifts are found with the crystal's spectrum smoothed over about 0.2% of its highest frequency, so a resonance that needs a sharper feature of that spectrum, such as a flat band's edge, isn't counted. In 200 tests on coarser grids of frequencies and wavevectors, 96% gave the same result within 3%. In the others the lowest resonance moved by up to 60%, or was found on only one grid.", "The pure crystal was relaxed in each method, at 0 K and with no thermal expansion. HSE06's was relaxed in r²SCAN with the hybrid's change in the forces and stress added, as found in a supercell of 72 atoms.", "Its harmonic force constants come from moving each atom by ±0.02 Å, in r²SCAN in a supercell of 144 atoms. HSE06's and PBEsol's are those, plus the method's own difference from r²SCAN in 72 atoms. Each supercell has one k-point, away from Γ, and a cutoff of 420 eV. The dipoles' long-range part has VASP's Born charges in PBEsol, and the electronic permittivity in r²SCAN from our DFT code. It's multiplied by 1.03 in HSE06 and 0.92 in PBEsol, as fitted to their distant force constants.", "Its third- and fourth-order constants were fitted to the forces in small, randomly shaken supercells, in r²SCAN and in PBEsol. HSE06 has no fit of its own. It takes r²SCAN's, with the third order multiplied by 1.02, the ratio of the two methods' cubic forces in one shaken supercell.", "The conductivity is the lattice's alone, with three-phonon, four-phonon and natural isotope scattering, and is a mean over directions unless one is named. Relaxation times were summed over a mesh of 2,197 wavevectors, except in the three lowest branches, which our own script summed over 6,000 distinct ones that crowd towards Γ. There the three- and four-phonon rates are interpolated, with the three-phonon ones near Γ calculated on meshes two and four times as fine. For longer waves than were calculated, both are taken to fall as the square of the frequency. What the full solution of the Boltzmann equation adds to the relaxation times' result was taken from a mesh of 125 wavevectors, and the tunnelling between branches was added."], "known_error": "This method missed our pass mark against measurements at 300 K. For 11 impurities that give few free carriers, r²SCAN's added thermal resistivity is typically off by a factor of 1.6, either way, where the mark was 1.5. The worst three are off by 2.5 to 3, and the conductivity itself typically by 22%. Of 21 pairs of their samples that differ clearly, 15 are in the right order. A twelfth impurity gave no result. No oxide is in that check. It's much worse for dopants that give free carriers. For five in Si, 3C-SiC and GaN, the measured added resistivity is typically four times r²SCAN's, and can be far more, probably because the carriers' own scattering is left out. So these values aren't those of a crystal with that many free carriers. The change in the force constants is cut off beyond the nearest atoms, in every method alike. Against r²SCAN's own forces for a frozen sound wave, on ten dopants, that put the bonds' part of the scattering off by about 10% in the middle of the acoustic band, and by a typical factor of 1.5 (2.7 at worst) at the lowest frequencies tested, either way. Against published calculations of 12 defects, r²SCAN's added resistivity is within 40% for nine. For three shallow dopants it's about two to four times smaller than theirs, which we haven't explained."}, "results": {"r²SCAN": {"mean_conductivity_at_300_K_without_free_carriers_W_per_m_K": {"pure": 13.1, "1e17 per cm³": 13.1, "1e18 per cm³": 13.0, "1e19 per cm³": 12.7, "1e20 per cm³": 10.5, "1e21 per cm³": 5.69}, "defects_per_cm3_that_lower_it_by": {"a tenth": 4e+19, "half": 6.6e+20}, "with_1e20_defects_per_cm3": {"fall_at_300_K_percent": 20, "added_thermal_resistivity_at_300_K_m_K_per_kW": 19, "other_conductivities_W_per_m_K": {"along a, at 300 K": {"pure": 13.1, "with_defects": 10.6}, "along b, at 300 K": {"pure": 14.9, "with_defects": 11.7}, "across a and b, at 300 K": {"pure": 11.2, "with_defects": 9.14}, "at 200 K": {"pure": 21.7, "with_defects": 15.2}, "at 400 K": {"pure": 9.51, "with_defects": 8.11}, "at 600 K": {"pure": 6.32, "with_defects": 5.73}, "with boundaries that limit free paths to 20 nm, at 300 K": {"pure": 5.41, "with_defects": 4.55}, "with boundaries that limit free paths to 100 nm, at 300 K": {"pure": 8.42, "with_defects": 6.66}, "with boundaries that limit free paths to 1000 nm, at 300 K": {"pure": 11.4, "with_defects": 8.9}}, "below_which_half_of_the_heat_is_carried_by_relaxation_times_at_300_K": {"frequency_THz": {"pure": 2.3}, "free_path_nm": {"pure": 41}}, "mean_scattering_rates_of_phonons_at_300_K_per_ns": {"1.5 THz": {"by_the_defects": 4.2, "in_the_pure_crystal": 40}, "2 THz": {"by_the_defects": 19, "in_the_pure_crystal": 61}, "3 THz": {"by_the_defects": 86, "in_the_pure_crystal": 120}, "4 THz": {"by_the_defects": 81, "in_the_pure_crystal": 180}, "6 THz": {"by_the_defects": 81, "in_the_pure_crystal": 330}, "8 THz": {"by_the_defects": 140, "in_the_pure_crystal": 670}}}, "lowest_resonance": {"frequency_THz": 5.3}, "the_neighbours_of_the_empty_site": [{"to": "1 O", "distance_Å": 2.19}, {"to": "1 O", "distance_Å": 2.31}, {"to": "2 Hf", "distance_Å": 2.34}, {"to": "1 Hf", "distance_Å": 2.39}, {"to": "1 Hf", "distance_Å": 2.42}, {"to": "1 O", "distance_Å": 2.46}, {"to": "1 O", "distance_Å": 2.47}], "O's_neighbours_in_the_pure_crystal": [{"to": "1 Hf", "distance_Å": 2.13, "stretching_constant_eV_per_Å2": 4.0}, {"to": "1 Hf", "distance_Å": 2.15, "stretching_constant_eV_per_Å2": 3.6}, {"to": "1 Hf", "distance_Å": 2.22, "stretching_constant_eV_per_Å2": 0.2}, {"to": "1 Hf", "distance_Å": 2.24, "stretching_constant_eV_per_Å2": 1.1}, {"to": "1 O", "distance_Å": 2.52, "stretching_constant_eV_per_Å2": 4.9}, {"to": "1 O", "distance_Å": 2.56, "stretching_constant_eV_per_Å2": 4.4}]}, "HSE06": {"mean_conductivity_at_300_K_without_free_carriers_W_per_m_K": {"pure": 13.0, "1e17 per cm³": 13.0, "1e18 per cm³": 13.0, "1e19 per cm³": 12.6, "1e20 per cm³": 10.3, "1e21 per cm³": 5.56}, "defects_per_cm3_that_lower_it_by": {"a tenth": 3.7e+19, "half": 6.2e+20}, "with_1e20_defects_per_cm3": {"fall_at_300_K_percent": 21, "added_thermal_resistivity_at_300_K_m_K_per_kW": 20, "other_conductivities_W_per_m_K": {"along a, at 300 K": {"pure": 13.2, "with_defects": 10.6}, "along b, at 300 K": {"pure": 14.6, "with_defects": 11.3}, "across a and b, at 300 K": {"pure": 11.4, "with_defects": 9.14}, "at 200 K": {"pure": 21.7, "with_defects": 14.9}, "at 400 K": {"pure": 9.49, "with_defects": 8.02}, "at 600 K": {"pure": 6.31, "with_defects": 5.69}, "with boundaries that limit free paths to 20 nm, at 300 K": {"pure": 5.4, "with_defects": 4.51}, "with boundaries that limit free paths to 100 nm, at 300 K": {"pure": 8.4, "with_defects": 6.57}, "with boundaries that limit free paths to 1000 nm, at 300 K": {"pure": 11.3, "with_defects": 8.77}}, "below_which_half_of_the_heat_is_carried_by_relaxation_times_at_300_K": {"frequency_THz": {"pure": 2.3}, "free_path_nm": {"pure": 41}}, "mean_scattering_rates_of_phonons_at_300_K_per_ns": {"1.5 THz": {"by_the_defects": 4.6, "in_the_pure_crystal": 40}, "2 THz": {"by_the_defects": 22, "in_the_pure_crystal": 61}, "3 THz": {"by_the_defects": 91, "in_the_pure_crystal": 120}, "4 THz": {"by_the_defects": 84, "in_the_pure_crystal": 190}, "6 THz": {"by_the_defects": 81, "in_the_pure_crystal": 330}, "8 THz": {"by_the_defects": 140, "in_the_pure_crystal": 670}}}, "lowest_resonance": {"frequency_THz": 5.1}, "the_neighbours_of_the_empty_site": [{"to": "1 O", "distance_Å": 2.21}, {"to": "1 O", "distance_Å": 2.28}, {"to": "1 Hf", "distance_Å": 2.33}, {"to": "1 Hf", "distance_Å": 2.35}, {"to": "1 Hf", "distance_Å": 2.38}, {"to": "1 Hf", "distance_Å": 2.41}, {"to": "1 O", "distance_Å": 2.45}, {"to": "1 O", "distance_Å": 2.48}], "O's_neighbours_in_the_pure_crystal": [{"to": "1 Hf", "distance_Å": 2.13, "stretching_constant_eV_per_Å2": 3.8}, {"to": "1 Hf", "distance_Å": 2.15, "stretching_constant_eV_per_Å2": 3.6}, {"to": "1 Hf", "distance_Å": 2.22, "stretching_constant_eV_per_Å2": -0.2}, {"to": "1 Hf", "distance_Å": 2.23, "stretching_constant_eV_per_Å2": 1.0}, {"to": "1 O", "distance_Å": 2.52, "stretching_constant_eV_per_Å2": 5.0}, {"to": "1 O", "distance_Å": 2.55, "stretching_constant_eV_per_Å2": 4.5}]}, "PBEsol": {"mean_conductivity_at_300_K_without_free_carriers_W_per_m_K": {"pure": 13.2, "1e17 per cm³": 13.2, "1e18 per cm³": 13.2, "1e19 per cm³": 12.8, "1e20 per cm³": 10.5, "1e21 per cm³": 5.63}, "defects_per_cm3_that_lower_it_by": {"a tenth": 3.7e+19, "half": 6.2e+20}, "with_1e20_defects_per_cm3": {"fall_at_300_K_percent": 21, "added_thermal_resistivity_at_300_K_m_K_per_kW": 20, "other_conductivities_W_per_m_K": {"along a, at 300 K": {"pure": 13.0, "with_defects": 10.4}, "along b, at 300 K": {"pure": 15.4, "with_defects": 11.9}, "across a and b, at 300 K": {"pure": 11.3, "with_defects": 9.07}, "at 200 K": {"pure": 22.2, "with_defects": 15.3}, "at 400 K": {"pure": 9.56, "with_defects": 8.09}, "at 600 K": {"pure": 6.33, "with_defects": 5.71}, "with boundaries that limit free paths to 20 nm, at 300 K": {"pure": 5.37, "with_defects": 4.5}, "with boundaries that limit free paths to 100 nm, at 300 K": {"pure": 8.44, "with_defects": 6.61}, "with boundaries that limit free paths to 1000 nm, at 300 K": {"pure": 11.4, "with_defects": 8.85}}, "below_which_half_of_the_heat_is_carried_by_relaxation_times_at_300_K": {"frequency_THz": {"pure": 2.3}, "free_path_nm": {"pure": 42}}, "mean_scattering_rates_of_phonons_at_300_K_per_ns": {"1.5 THz": {"by_the_defects": 4.9, "in_the_pure_crystal": 40}, "2 THz": {"by_the_defects": 24, "in_the_pure_crystal": 60}, "3 THz": {"by_the_defects": 84, "in_the_pure_crystal": 120}, "4 THz": {"by_the_defects": 78, "in_the_pure_crystal": 180}, "6 THz": {"by_the_defects": 80, "in_the_pure_crystal": 320}, "8 THz": {"by_the_defects": 130, "in_the_pure_crystal": 670}}}, "lowest_resonance": {"frequency_THz": 5.2}, "the_neighbours_of_the_empty_site": [{"to": "1 O", "distance_Å": 2.22}, {"to": "1 O", "distance_Å": 2.3}, {"to": "1 Hf", "distance_Å": 2.33}, {"to": "1 Hf", "distance_Å": 2.34}, {"to": "1 Hf", "distance_Å": 2.37}, {"to": "1 Hf", "distance_Å": 2.4}, {"to": "1 O", "distance_Å": 2.45}, {"to": "1 O", "distance_Å": 2.47}], "O's_neighbours_in_the_pure_crystal": [{"to": "1 Hf", "distance_Å": 2.13, "stretching_constant_eV_per_Å2": 4.1}, {"to": "1 Hf", "distance_Å": 2.15, "stretching_constant_eV_per_Å2": 3.5}, {"to": "1 Hf", "distance_Å": 2.22, "stretching_constant_eV_per_Å2": 0.3}, {"to": "1 Hf", "distance_Å": 2.22, "stretching_constant_eV_per_Å2": 1.7}, {"to": "1 O", "distance_Å": 2.52, "stretching_constant_eV_per_Å2": 4.6}, {"to": "1 O", "distance_Å": 2.55, "stretching_constant_eV_per_Å2": 4.1}]}}, "agreement": "At 300 K, 1e20 of these defects per cm³ lower the mean conductivity by 20% in r²SCAN, 21% in HSE06 and 21% in PBEsol. So the methods agree closely on the added resistivity, whose largest value is 1.06 times the smallest. The lowest resonance is at 5.3 THz in r²SCAN, 5.1 THz in HSE06 and 5.2 THz in PBEsol.", "structure": {"host": {"cell_in_Å": {"r²SCAN": {"a": 5.09, "b": 5.158, "c": 5.266, "β": 99.473}, "HSE06": {"a": 5.091, "b": 5.147, "c": 5.263, "β": 99.523}, "PBEsol": {"a": 5.075, "b": 5.156, "c": 5.243, "β": 99.625}}, "sites_in_r²SCAN": [["Hf", "4e", 0.2237, 0.0417, 0.2922], ["O", "4e", 0.0523, 0.7422, 0.5209], ["O", "4e", 0.4295, 0.1655, 0.6568]], "starting_structure": "a measured one from the Crystallography Open Database"}, "nearby_atoms_in_r²SCAN_in_Å_from_the_empty_site_with_x_along_a_and_y_in_the_plane_of_a_and_b": [["O", -0.37, -2.15, -0.17], ["O", -2.12, 0.45, -0.81], ["Hf", 0.72, -1.57, 1.57], ["Hf", -1.71, 1.21, 1.05], ["Hf", 1.17, 1.66, -1.26], ["Hf", -1.23, -1.11, -1.76], ["O", -0.39, 0.08, 2.42], ["O", 0.39, 0.08, -2.44], ["O", -0.47, 2.54, -0.21], ["O", 1.79, 2.15, 0.69], ["O", 2.35, -0.4, 1.67], ["O", 2.76, 0.45, -0.91], ["O", -2.77, -0.36, 1.72]]}, "notes": {"on all the methods": ["These values are for this defect alone, spread at random, with no clusters or precipitates. The higher concentrations may be far more than the crystal can dissolve.", "A charged defect comes with free carriers or with other defects that balance its charge, and their own scattering is left out, as is any heat that carriers conduct. For a shallow dopant, the free carriers can scatter more than the dopant does.", "The charge's pull on the ions is included only within the supercell. In 16 tests in r²SCAN, carrying it on to 11 Å by Coulomb's law typically raised the added resistivity by about 10% (from −4 to +21%), so it's probably a little low here, unless other charges screen that pull. The rates at the lowest frequencies typically rose by half, and at most nearly threefold, while some others fell. In 56 more tests it moved the lowest resonance by over 10% in about a tenth, and at most by a factor of two.", "Spin–orbit coupling is left out.", "In r²SCAN, the added resistivity at 1e20 per cm³ changes by 0.77% without the finest mesh of wavevectors, by relaxation times, and by 13% if the second neighbours' own force constants come from the strain alone.", "One of the pure crystal's shear moduli can be found from its long waves in two ways, which elasticity requires to agree. As speeds of sound, they differ by 9% in r²SCAN, probably from errors in the supercell's most distant force constants. ", "The fit of r²SCAN's third-order constants leaves 9.4% of the cubic forces unexplained, against 3 to 6% in most of our crystals, so the pure crystal's scattering is less sure.", "The pure crystal's own force constants and scattering rates were calculated once beforehand, in 731 core-hours, which the runs below leave out.", "VASP prints its BRMIX warning once in a charged cell's first, rough run, since that starts from neutral atoms' density. That one is harmless."]}, "run_times": ["r²SCAN relaxation in VASP, 3 runs (71 atoms): 932 to 1,074 s each on 16 vCPUs (AMD EPYC).", "r²SCAN force constants in VASP, 4 runs (71 atoms): 592 to 4,963 s each on 16 vCPUs (AMD EPYC, Intel Xeon).", "the change in the force constants, and the supercell's stability, 4 runs: 1 to 2 s each on 4 vCPUs (AMD EPYC, Intel Xeon).", "r²SCAN relaxation in VASP, 2 runs (143 atoms): 397 to 1,535 s each on 32 vCPUs (AMD EPYC, Intel Xeon).", "r²SCAN force constants in VASP, 5 runs (143 atoms): 1,157 to 2,810 s each on 32 vCPUs (AMD EPYC, Intel Xeon).", "the change in the force constants, matched between the supercells, 3 runs: 2 s each on 4 vCPUs (AMD EPYC, Intel Xeon).", "the T-matrix, and the Boltzmann equation in phono3py, 3 runs: 165 to 191 s each on 16 vCPUs (AMD EPYC, Intel Xeon).", "the scattering's phase shifts, for any resonances, 3 runs: 53 to 70 s each on 16 vCPUs (AMD EPYC, Intel Xeon).", "HSE06 relaxation in VASP (71 atoms): 1,556 s on 16 vCPUs (Intel Xeon).", "HSE06 force constants in VASP, 9 runs (71 atoms): 1,808 to 2,874 s each on 16 vCPUs (AMD EPYC, Intel Xeon).", "PBEsol relaxation in VASP (71 atoms): 251 s on 16 vCPUs (Intel Xeon).", "PBEsol force constants in VASP (71 atoms): 1,385 s on 16 vCPUs (AMD EPYC)."]}